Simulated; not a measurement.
{"formula": "YPSe3S", "space_group": "P-1", "property": "effective masses", "method": {"name": "r²SCAN+rVV10 without spin–orbit coupling or phonons, as the bare bands' conductivity masses, averaged over each edge's carriers at 300 K", "program": "The DFT code and BoltzTraP2 26.3.1", "known_error": "In our tests against HSE06 with spin–orbit coupling, r²SCAN's mean masses were 8% off for the electrons of 12 semiconductors and 13% off for the holes of nine, which were mostly too light."}, "notes": ["A carrier's mass is the harmonic mean over directions.", "The distance to the next band is the least at one k-point, among the states within 0.1 eV of the edge.", "Coordinates of k are in the reciprocal axes of the conventional cell.", "The remaining notes are on the crystal's structure and ground state.", "The gap in r²SCAN+rVV10 is typically 20 to 30% too narrow, by our tests."], "caution": "The crystal's structure or ground state is in some doubt; see the notes after the results.", "structure": {"cell": {"a": 6.664, "b": 6.819, "c": 7.162, "alpha": 84.92, "beta": 88.39, "gamma": 80.21}, "sites": [["Y", "2i", 0.2122, 0.1963, 0.0662], ["P", "2i", 0.3076, 0.7704, 0.7986], ["Se", "2i", 0.0753, 0.0421, 0.7341], ["Se", "2i", 0.1225, 0.533, 0.7679], ["Se", "2i", 0.4276, 0.2614, 0.3846], ["S", "2i", 0.3949, 0.7772, 0.0727]], "relaxed_in": "r²SCAN+rVV10", "starting_structure": "a calculated one from the Open Quantum Materials Database"}, "values": {"electron_mass_mₑ": 0.84, "electron_masses_by_direction_mₑ": {"at 18° from b": 0.5, "at 24° from the normal to the bc plane": 0.72, "at 16° from the normal to the ab plane": 5.8}, "electron_mass_within_layers_mₑ": 0.61, "electron_density_of_states_mass_mₑ": 1.6, "effective_density_of_conduction_states_at_300_K_per_cm3": 5.2e+19, "conduction_bottom_at": "near k = (0.06, 0.02, 0.25)", "distance_to_the_next_conduction_band_eV": 0.6, "hole_mass_mₑ": 2.1, "hole_masses_by_direction_mₑ": {"at 4° from b": 1.4, "at 5° from [10−1]": 2.2, "at 11° from [101]": 3.7}, "hole_mass_within_layers_mₑ": 1.9, "hole_density_of_states_mass_mₑ": 3.2, "effective_density_of_valence_states_at_300_K_per_cm3": 1.5e+20, "valence_top_at": "near k = (0.4, 0, −0.17)", "distance_to_the_next_valence_band_eV": 0.01}, "ground_state": {"method": "r²SCAN+rVV10", "program": "dft", "energy_above_hull_meV_per_atom": 15, "magnetic_order": "none"}, "notes_on_the_results": {"notes": ["The remaining notes are on the crystal's structure and ground state.", "Another structure of this formula, one from OQMD in space group P-1 too but with its atoms arranged differently, lies 13 meV per atom below the crystal."]}, "run_times": {"this_property": ["r²SCAN+rVV10 single point with band energies, 5 runs (12 atoms, 36 k-points): from 13 s (bands at 92 k-points) to 33 s (bands at 282 k-points) on 16 vCPUs (AMD EPYC), summing to 1.8 min.", "r²SCAN+rVV10 single point with band energies (12 atoms, 36 k-points, bands at 2 k-points): 14 s on 4 vCPUs (AMD EPYC).", "BoltzTraP2, band interpolation and Boltzmann transport (12 atoms, 6 bands, 598 irreducible k-points): 13 s on 4 vCPUs (AMD EPYC).", "Together these used 30 vCPU-minutes."]}}